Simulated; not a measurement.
{"series": "XPS lines: Al in place of the Si on the dangling bonds in a stack of HfO₂/SiO₂ on Si₀.₇₅Ge₀.₂₅(001)", "what_changes": "the site. The atom with the hole differs too, as each member says", "about": "These values are gathered from the members' own records, and the series may have further members that aren't given here. A pair of members is compared in the methods that have both. The methods disagree on it if two put it in opposite orders, each by more than any stated margin, and it's otherwise too close to tell if one is within that margin. Signs are counted likewise. A percentage is null where the mean size is within the margin. Agreement between methods doesn't show that they're right.", "quantities": [{"quantity": "the added atom's Al 2p binding energy from the valence edge of Si₀.₇₅Ge₀.₂₅, in eV, with the defect in charge 0", "methods_and_checks": ["XPS binding energies by ΔSCF in VASP 6.6.1, with plane waves to 420 eV and PAW potentials, in the screened hybrid HSE06, the meta-GGA r²SCAN and the GGA PBEsol, each self-consistent. A binding energy is the total energy with one core electron taken from one atom, less the ground state's, with the atoms held. The valence electrons relax about the hole. The hole is spherical and has no spin, and the other core electrons are frozen, so there are no multiplets, spin–orbit splittings, satellites or widths. The structures were relaxed beforehand in our DFT code's HSE06. The runs have the one k-point (¼, ¼, ¼). The electron leaves the cell, and the hole's periodic images are removed by this study's own solution of Komsa and Pasquarello's model, with the layers' calculated optical permittivities. That leaves a lone hole at its nearest interface, with the thick layer on each side going on for ever, and with any layer of under 8.5 Å between them as it is. No layer has free carriers. The defect has the lowest form that a search found near its site, from starts that were built by rule or proposed by learned potentials. It's named as it was built, and its bonds show what it became. Only a few of the added and near atoms have a hole. Most near ones were picked for a bond to an added atom or for the largest change of their potential in our DFT code, so they aren't typical. Each charge has the spin that a search for lower electronic states found in our DFT code, and keeps it with the hole. Of the charges that stayed at the defect, those given are up to three that HSE06 has lowest as the Fermi level crosses the gap of Si₀.₇₅Ge₀.₂₅, with the one at its top, and the neutral one of a bare O vacancy. None under −4 was tried, and those over +4 only for some impurities and added protons. The defect's own images are removed by that model too, with static permittivities, and its cell is lined up with the clean stack at the far atoms. Each binding energy is calculated as a difference from the same line in a gas, and put on an absolute scale by the measured Al 2p at 79.33 eV in Al(C₅H₇O₂)₃ (as given in Schaaf, Lawrence Berkeley Laboratory preprint LBL-4176, 1975, on an old scale that is probably about 0.2 eV low). A shift uses no measured value. The valence edge of Si₀.₇₅Ge₀.₂₅ is its bulk's, at the layer's middle in the clean stack, in each functional's own bands, and a crystal's includes spin–orbit coupling. Its distance from this cell's last filled level is our DFT code's, with r²SCAN's for PBEsol. A measurement from the Fermi level is higher by that level's height over the edge. Against measurements, this study's HSE06 values (r²SCAN's at metals) were off on average by 0.32 eV (28.4%) in 55 shifts of atoms at interfaces or defects (with the right sign in 50 of the 51 of 0.3 eV or more), 0.33 eV (12.1%) in 16 shifts between layers (with the right sign in 16 of the 16 of 0.3 eV or more) and 0.42 eV (42% of a typical shift of 1 eV) in 38 lines counted from another element's or from a metal's Fermi level. Our marks are 25% with nine right signs in ten for each of the first two groups, and 0.5 eV for the third. By those, the first misses. Without GeO₂'s values, whose miss led us to change Ge's PAW file, the first group was 0.29 eV (26.6%) off, and the first misses. 49 more measured values have no calculated one. A measured peak's assignment to a bonding is itself often inferred, and some were measured on another shell, as Ga's and Ge's 3d. As a test of the frozen core, HSE06's shifts between gas molecules were set against all-electron ΔSCF in PySCF: Al 2p was, on average over 2 shifts, 0.15 eV (12%) off. Each value is one atom's, in one small model, and atoms of one bonding differ by a few tenths of an eV in a glass. The core is frozen but for the hole."], "members": [{"member": "a dangling bond on Si, backed by one Ge, one O and one Si, with Al in place of the Si (built at H102 and Si91), 0.7 Å into the Si₀.₇₅Ge₀.₂₅ from interface 1: Al290, added, with bonds to one Ge, one O and one Si", "HSE06": 73.48, "r²SCAN": 73.58, "PBEsol": 73.85}, {"member": "a dangling bond on Si, backed by two Ge and one O, with Al in place of the Si (built at H114 and Si4), 0.7 Å into the Si₀.₇₅Ge₀.₂₅ from interface 4: Al290, added, with bonds to two Ge and one O", "HSE06": 73.39, "r²SCAN": 73.49, "PBEsol": 73.75}], "agreement": {"margin": 0.1, "all methods": {"on_each_member's_sign": {"agree": 2, "disagree": 0}, "on_each_pair's_order": {"agree": 0, "disagree": 0, "too_close_to_tell": 1}}, "r²SCAN against HSE06": {"on_each_member's_sign": {"agree": 2, "disagree": 0}, "on_each_pair's_order": {"agree": 0, "disagree": 0, "too_close_to_tell": 1}, "mean_difference": 0.1, "mean_absolute_difference_as_percent_of_the_mean_size": 0.1, "mean_absolute_difference_in_changes_between_members_as_percent_of_their_mean_size": null}, "PBEsol against HSE06": {"on_each_member's_sign": {"agree": 2, "disagree": 0}, "on_each_pair's_order": {"agree": 0, "disagree": 0, "too_close_to_tell": 1}, "mean_difference": 0.365, "mean_absolute_difference_as_percent_of_the_mean_size": 0.5, "mean_absolute_difference_in_changes_between_members_as_percent_of_their_mean_size": null}}}, {"quantity": "the change that the defect makes in an atom's O 1s binding energy, in eV, with the defect in charge 0", "methods_and_checks": ["XPS binding energies by ΔSCF in VASP 6.6.1, with plane waves to 420 eV and PAW potentials, in the screened hybrid HSE06, the meta-GGA r²SCAN and the GGA PBEsol, each self-consistent. A binding energy is the total energy with one core electron taken from one atom, less the ground state's, with the atoms held. The valence electrons relax about the hole. The hole is spherical and has no spin, and the other core electrons are frozen, so there are no multiplets, spin–orbit splittings, satellites or widths. The structures were relaxed beforehand in our DFT code's HSE06. The runs have the one k-point (¼, ¼, ¼). The electron leaves the cell, and the hole's periodic images are removed by this study's own solution of Komsa and Pasquarello's model, with the layers' calculated optical permittivities. That leaves a lone hole at its nearest interface, with the thick layer on each side going on for ever, and with any layer of under 8.5 Å between them as it is. No layer has free carriers. The defect has the lowest form that a search found near its site, from starts that were built by rule or proposed by learned potentials. It's named as it was built, and its bonds show what it became. Only a few of the added and near atoms have a hole. Most near ones were picked for a bond to an added atom or for the largest change of their potential in our DFT code, so they aren't typical. Each charge has the spin that a search for lower electronic states found in our DFT code, and keeps it with the hole. Of the charges that stayed at the defect, those given are up to three that HSE06 has lowest as the Fermi level crosses the gap of Si₀.₇₅Ge₀.₂₅, with the one at its top, and the neutral one of a bare O vacancy. None under −4 was tried, and those over +4 only for some impurities and added protons. The defect's own images are removed by that model too, with static permittivities, and its cell is lined up with the clean stack at the far atoms. Each binding energy is calculated as a difference from the same line in a gas, and put on an absolute scale by the measured O 1s at 539.9 eV in H₂O (as given in Huang, J. Chem. Theory Comput., 20, 7990, 2024). A shift uses no measured value. The valence edge of Si₀.₇₅Ge₀.₂₅ is its bulk's, at the layer's middle in the clean stack, in each functional's own bands, and a crystal's includes spin–orbit coupling. Its distance from this cell's last filled level is our DFT code's, with r²SCAN's for PBEsol. A measurement from the Fermi level is higher by that level's height over the edge. Against measurements, this study's HSE06 values (r²SCAN's at metals) were off on average by 0.32 eV (28.4%) in 55 shifts of atoms at interfaces or defects (with the right sign in 50 of the 51 of 0.3 eV or more), 0.33 eV (12.1%) in 16 shifts between layers (with the right sign in 16 of the 16 of 0.3 eV or more) and 0.42 eV (42% of a typical shift of 1 eV) in 38 lines counted from another element's or from a metal's Fermi level. Our marks are 25% with nine right signs in ten for each of the first two groups, and 0.5 eV for the third. By those, the first misses. Without GeO₂'s values, whose miss led us to change Ge's PAW file, the first group was 0.29 eV (26.6%) off, and the first misses. 49 more measured values have no calculated one. A measured peak's assignment to a bonding is itself often inferred, and some were measured on another shell, as Ga's and Ge's 3d. Of the shifts in the first two groups, O's 12 were 0.50 eV (32.1%) off. As a test of the frozen core, HSE06's shifts between gas molecules were set against all-electron ΔSCF in PySCF: O 1s was, on average over 15 shifts, 0.02 eV (1%) off. Each value is one atom's, in one small model, and atoms of one bonding differ by a few tenths of an eV in a glass. The core is frozen but for the hole."], "members": [{"member": "a dangling bond on Si, backed by one Ge, one O and one Si, with Al in place of the Si (built at H102 and Si91), 0.7 Å into the Si₀.₇₅Ge₀.₂₅ from interface 1: O97, bonded to the added Al, with bonds to one Al and one Si", "HSE06": -0.65, "r²SCAN": -0.65, "PBEsol": -0.63}, {"member": "a dangling bond on Si, backed by two Ge and one O, with Al in place of the Si (built at H114 and Si4), 0.7 Å into the Si₀.₇₅Ge₀.₂₅ from interface 4: O110, bonded to the added Al, with bonds to one Al and one Si", "HSE06": -0.6, "r²SCAN": -0.61, "PBEsol": -0.6}], "agreement": {"margin": 0.1, "all methods": {"on_each_member's_sign": {"agree": 2, "disagree": 0}, "on_each_pair's_order": {"agree": 0, "disagree": 0, "too_close_to_tell": 1}}, "r²SCAN against HSE06": {"on_each_member's_sign": {"agree": 2, "disagree": 0}, "on_each_pair's_order": {"agree": 0, "disagree": 0, "too_close_to_tell": 1}, "mean_difference": -0.005, "mean_absolute_difference_as_percent_of_the_mean_size": 0.8, "mean_absolute_difference_in_changes_between_members_as_percent_of_their_mean_size": null}, "PBEsol against HSE06": {"on_each_member's_sign": {"agree": 2, "disagree": 0}, "on_each_pair's_order": {"agree": 0, "disagree": 0, "too_close_to_tell": 1}, "mean_difference": 0.01, "mean_absolute_difference_as_percent_of_the_mean_size": 1.6, "mean_absolute_difference_in_changes_between_members_as_percent_of_their_mean_size": null}}}]}